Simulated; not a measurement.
{"material": "amorphous SiO₂/largely crystalline HfO₂ with an oxide layer of 50% Ba and 50% Li", "family": "dipole layers between amorphous silica and largely crystalline hafnia", "design": {"dopant": "Li", "codopant": "Ba", "share": 50}, "added_cations_1e14_per_cm2": {"Ba": 3.63, "Li": 3.63}, "method": "Learned potentials made this structure. NEP89 quenched the two films, and PET-MAD relaxed them, and then, with every mass set to 25 u, melted the middle of the stack at 5000 K, held it at 3200 K for 4.5 ps, cooled it to 1400 K in 9 ps and then to 100 K, and relaxed it. r²SCAN at 500 eV (PAW, Γ point, dipole correction) then relaxed it for up to 12 steps, towards 0.12 eV/Å. Atoms tagged 0 stayed where the potentials put them, and those tagged 2 moved as one body. The undoped stacks' and crystalline oxides' values were calculated beforehand in the DFT code, with the same PAW files. A threshold shift is the vacuum step of a blank, which is the same stack with a layer of HfO₂, less this stack's.", "check_against_measurements": "This method missed its check: for six elements, differences between mean shifts were 0.32 V off, where 0.25 was allowed and predicting no change gives 0.44. That supports a large change's direction, and not its size. The other quantities are unchecked. No measured shift was compared for Ba. No measured shift was compared for Li.", "limits": "There is no silicon channel, gate metal or fixed charge, and the layer was put at the interface by hand. The potentials have no explicit long-range electrostatics. PET-MAD's energies favour large dipoles more than r²SCAN's do, so it probably exaggerates differences between layers. The slab's free faces can set its gap. The melt's height is fixed by an assumed volume for each oxide, which the added thickness mostly repeats.", "note": "This is one small glass. Its step scatters from glass to glass by 0.6 to 1.2 V, depending on the layer, so only the mean of many is a prediction. A state's shares are as the DFT code divides it among the atoms, and another division would give other shares.", "zero_of_the_shifts": "The blank only adds HfO₂ to HfO₂, which should shift nothing, yet its vacuum step lies 0.26 ± 0.05 V from that of the stack with no layer, for an unknown cause. So the zero of these shifts is unsure by about that much, and those from the blank were mostly more negative than the measured ones.", "threshold_shift_of_all_cells_V": {"mean": -1.158, "standard_error": 0.077, "cells": 126, "mean_from_the_stack_with_no_layer": -0.893}, "r2SCAN": {"vacuum_step_hafnia_less_silica_eV": -1.314, "slab_gap_eV": 3.923, "highest_filled_state_shares": {"Si": 0.04, "O": 0.94, "Hf": 0.0, "Li": 0.0, "Ba": 0.01}, "lowest_empty_state_shares": {"Si": 0.0, "O": 0.42, "Hf": 0.56, "Li": 0.0, "Ba": 0.02}, "threshold_shift_V": -0.214, "largest_force_left_eV_per_angstrom": 0.705, "dopants": {"Ba": {"effective_coordination_number": 5.07, "oxygen_bond_angstrom": 2.696, "share_of_its_oxygens_on_Si": 0.72, "share_of_its_oxygens_on_Hf": 0.39}, "Li": {"effective_coordination_number": 2.85, "oxygen_bond_angstrom": 1.948, "share_of_its_oxygens_on_Si": 0.55, "share_of_its_oxygens_on_Hf": 0.64}}, "Si_O_Si_bridges": 42, "oxygens_on_one_Si": 12, "O_O_bonds": 0}, "structure_from_the_learned_potentials": {"cell_angstrom": [10.5, 10.5, 29.0], "elements": "Si O O O O O O O O O Si O Si O O Si Si Si O O O O Si O O O O O Si O O Si O O O Si Si O O O O O O O O Si O Si O O Si Si Si O Si Si Si Si O O Si O O Si O O O Si O O Si O O O Hf Hf Hf O O Hf Hf O O O O Hf O O O Hf O O Hf O O O Hf O O Hf Hf Hf O Hf O O O O Hf O Hf O O O Hf Hf O O O O Hf O Hf O Hf O O O O Hf O O O O O O O Hf O O O O Hf Hf O O O Li O O Li Ba Li Li Ba Ba O Ba", "tags": "10111111100010110000100100100100111111000100100010111111100011001100011121121111111122221112121212122121122122222111212221212212122211211121122211111111111111", "positions_angstrom": [[6.842, 4.096, 11.644], [1.604, 3.578, 8.821], [9.19, 1.608, 9.699], [0.695, 2.617, 11.135], [7.916, 5.328, 11.888], [8.083, 9.788, 10.145], [6.848, 0.499, 12.232], [6.127, 4.492, 10.195], [5.523, 9.305, 10.751], [5.848, 6.997, 9.183], [1.526, 3.075, 7.288], [8.261, 9.441, 5.556], [8.067, 1.512, 12.638], [1.726, 1.472, 7.222], [10.095, 6.642, 12.019], [0.723, 7.795, 11.829], [8.939, 3.014, 6.203], [4.393, 4.19, 7.23], [9.164, 0.213, 7.68], [5.529, 4.785, 6.171], [4.153, 1.11, 10.631], [5.599, 0.946, 6.385], [9.341, 0.075, 6.062], [0.552, 9.013, 12.807], [7.541, 5.536, 7.741], [2.897, 3.779, 6.624], [5.763, 4.075, 12.791], [0.413, 10.182, 5.8], [8.28, 0.438, 9.0], [2.04, 4.769, 11.072], [4.138, 5.215, 8.462], [7.196, 8.347, 6.189], [10.027, 4.765, 10.182], [7.49, 8.513, 12.458], [0.828, 0.199, 10.269], [10.312, 1.292, 10.812], [1.513, 9.375, 9.651], [0.625, 9.855, 16.003], [1.435, 9.415, 8.04], [3.192, 10.084, 6.152], [8.231, 4.339, 5.499], [9.522, 0.856, 12.173], [5.116, 2.912, 7.925], [6.744, 0.899, 8.715], [8.468, 6.824, 9.858], [7.1, 5.345, 6.181], [7.702, 2.66, 7.226], [7.386, 6.855, 8.685], [2.997, 9.253, 10.253], [7.171, 6.848, 5.501], [0.927, 3.959, 10.24], [5.07, 5.662, 9.72], [6.206, 4.278, 16.19], [7.814, 2.806, 11.693], [4.339, 10.179, 10.008], [9.138, 5.883, 10.974], [6.983, 9.577, 11.381], [1.708, 10.411, 6.784], [7.702, 8.119, 7.718], [9.097, 1.572, 5.411], [9.186, 4.236, 16.248], [2.203, 7.205, 12.229], [4.488, 10.1, 8.381], [6.295, 1.896, 7.523], [0.707, 8.092, 10.22], [5.409, 2.938, 15.889], [5.653, 8.899, 6.206], [4.717, 10.113, 6.772], [10.487, 3.394, 6.713], [3.295, 5.15, 13.365], [2.93, 5.783, 11.968], [4.249, 6.115, 11.046], [4.723, 6.017, 23.589], [1.16, 6.118, 19.926], [4.992, 6.089, 18.138], [6.162, 9.52, 22.062], [10.367, 2.464, 18.346], [3.561, 9.834, 14.579], [0.975, 4.281, 18.147], [7.59, 0.918, 19.439], [2.546, 7.767, 19.465], [3.646, 2.513, 19.361], [1.161, 2.452, 19.953], [6.366, 5.978, 19.879], [2.282, 6.019, 23.538], [0.912, 2.519, 22.057], [9.974, 9.519, 23.589], [5.047, 0.77, 21.771], [3.695, 6.064, 19.772], [0.143, 9.568, 17.902], [1.177, 9.544, 19.764], [10.296, 7.769, 21.774], [5.133, 9.456, 18.362], [5.048, 7.768, 21.776], [9.24, 0.542, 18.255], [10.298, 4.27, 21.773], [2.434, 0.263, 15.853], [2.282, 2.52, 23.53], [3.806, 9.572, 19.842], [8.828, 4.268, 23.166], [6.165, 2.519, 22.067], [7.648, 4.19, 19.477], [9.974, 6.018, 23.589], [7.678, 7.609, 19.466], [5.449, 5.707, 15.972], [5.048, 4.268, 21.775], [2.323, 0.767, 21.575], [8.879, 5.913, 19.534], [0.913, 6.02, 22.063], [2.282, 9.523, 23.536], [3.576, 4.267, 23.163], [7.533, 2.522, 23.545], [7.576, 4.264, 21.582], [8.168, 1.575, 14.216], [2.588, 4.273, 19.426], [10.429, 6.17, 18.236], [7.575, 0.774, 21.582], [2.327, 1.933, 14.912], [7.574, 7.769, 21.581], [4.723, 9.518, 23.586], [3.576, 0.767, 23.161], [1.297, 0.994, 17.86], [6.162, 6.018, 22.065], [3.623, 4.659, 17.729], [3.577, 7.767, 23.164], [7.532, 9.522, 23.536], [6.691, 9.507, 19.92], [2.326, 4.27, 21.576], [6.367, 0.556, 17.877], [8.827, 7.768, 23.165], [9.976, 2.518, 23.586], [10.296, 0.768, 21.771], [8.885, 3.974, 17.842], [6.403, 2.529, 19.901], [4.723, 2.516, 23.589], [8.917, 2.536, 19.778], [3.899, 7.827, 17.887], [2.633, 0.832, 19.42], [7.533, 6.02, 23.538], [6.385, 7.791, 17.965], [6.353, 4.37, 17.864], [2.325, 7.768, 21.58], [0.912, 9.519, 22.061], [8.828, 0.768, 23.165], [3.73, 0.212, 17.488], [9.239, 8.125, 18.311], [10.023, 5.628, 16.259], [2.408, 9.021, 13.345], [1.223, 7.688, 17.872], [10.14, 2.936, 16.048], [9.252, 9.265, 12.945], [5.873, 6.598, 13.527], [5.102, 2.602, 18.102], [9.903, 1.474, 14.955], [6.016, 0.632, 15.229], [2.268, 4.359, 15.631], [7.73, 4.355, 15.528], [3.63, 2.446, 12.563]]}, "structure_after_r2SCAN": {"cell_angstrom": [10.5, 10.5, 29.0], "elements": "Si O O O O O O O O O Si O Si O O Si Si Si O O O O Si O O O O O Si O O Si O O O Si Si O O O O O O O O Si O Si O O Si Si Si O Si Si Si Si O O Si O O Si O O O Si O O Si O O O Hf Hf Hf O O Hf Hf O O O O Hf O O O Hf O O Hf O O O Hf O O Hf Hf Hf O Hf O O O O Hf O Hf O O O Hf Hf O O O O Hf O Hf O Hf O O O O Hf O O O O O O O Hf O O O O Hf Hf O O O Li O O Li Ba Li Li Ba Ba O Ba", "tags": "10111111100010110000100100100100111111000100100010111111100011001100011121121111111122221112121212122121122122222111212221212212122211211121122211111111111111", "positions_angstrom": [[6.779, 4.017, 11.632], [1.604, 3.578, 8.821], [9.262, 1.591, 9.639], [0.713, 2.643, 11.101], [7.867, 5.252, 11.909], [8.103, 9.813, 10.156], [6.978, 0.499, 12.336], [6.002, 4.533, 10.271], [5.548, 9.374, 10.79], [5.848, 6.997, 9.183], [1.526, 3.075, 7.288], [8.261, 9.441, 5.556], [8.122, 1.639, 12.534], [1.726, 1.472, 7.222], [10.042, 6.612, 12.044], [0.637, 7.813, 11.88], [8.939, 3.014, 6.203], [4.393, 4.19, 7.23], [9.164, 0.213, 7.68], [5.529, 4.785, 6.171], [4.068, 1.095, 10.646], [5.599, 0.946, 6.385], [9.341, 0.075, 6.062], [0.395, 9.012, 12.872], [7.541, 5.536, 7.741], [2.897, 3.779, 6.624], [5.783, 3.818, 12.838], [0.413, 10.182, 5.8], [8.28, 0.438, 9.0], [1.976, 4.84, 11.027], [4.138, 5.215, 8.462], [7.196, 8.347, 6.189], [9.971, 4.757, 10.168], [7.517, 8.495, 12.409], [0.923, 0.209, 10.312], [10.356, 1.292, 10.773], [1.536, 9.356, 9.658], [0.183, 10.842, 15.912], [1.435, 9.415, 8.04], [3.192, 10.084, 6.152], [8.231, 4.339, 5.499], [9.56, 0.926, 12.14], [5.116, 2.912, 7.925], [6.744, 0.899, 8.715], [8.426, 6.812, 9.891], [7.1, 5.345, 6.181], [7.702, 2.66, 7.226], [7.386, 6.855, 8.685], [3.03, 9.177, 10.218], [7.171, 6.848, 5.501], [0.889, 3.993, 10.207], [5.018, 5.709, 9.718], [5.522, 5.41, 16.18], [7.757, 2.76, 11.419], [4.33, 10.18, 10.015], [9.083, 5.851, 10.999], [7.021, 9.625, 11.404], [1.708, 10.411, 6.784], [7.702, 8.119, 7.718], [9.097, 1.572, 5.411], [8.541, 5.38, 16.142], [2.089, 7.2, 12.319], [4.488, 10.1, 8.381], [6.295, 1.896, 7.523], [0.675, 8.126, 10.271], [4.742, 4.051, 15.94], [5.653, 8.899, 6.206], [4.717, 10.113, 6.772], [10.487, 3.394, 6.713], [3.355, 5.178, 13.261], [2.875, 5.849, 11.921], [4.145, 6.258, 10.969], [4.124, 7.22, 23.466], [0.552, 7.294, 19.804], [4.363, 7.316, 18.014], [5.563, 10.723, 21.94], [9.75, 3.638, 18.21], [2.983, 11.079, 14.414], [0.343, 5.471, 17.994], [7.003, 2.116, 19.327], [1.942, 8.966, 19.346], [3.027, 3.73, 19.207], [0.551, 3.647, 19.816], [5.76, 7.196, 19.769], [1.682, 7.222, 23.415], [0.312, 3.722, 21.935], [9.375, 10.722, 23.466], [4.448, 1.973, 21.649], [3.101, 7.274, 19.649], [-0.452, 10.732, 17.788], [0.571, 10.738, 19.638], [9.697, 8.972, 21.652], [4.537, 10.672, 18.238], [4.449, 8.971, 21.653], [8.64, 1.72, 18.14], [9.698, 5.473, 21.65], [1.87, 1.405, 15.786], [1.682, 3.722, 23.408], [3.212, 10.774, 19.727], [8.228, 5.47, 23.044], [5.566, 3.722, 21.945], [7.036, 5.385, 19.373], [9.375, 7.221, 23.466], [7.067, 8.802, 19.34], [4.838, 6.822, 15.8], [4.448, 5.471, 21.652], [1.724, 1.97, 21.453], [8.27, 7.101, 19.396], [0.313, 7.223, 21.94], [1.682, 10.726, 23.413], [2.976, 5.47, 23.041], [6.933, 3.725, 23.422], [6.976, 5.467, 21.459], [8.231, 2.11, 14.021], [1.965, 5.484, 19.272], [9.811, 7.342, 18.102], [6.976, 1.977, 21.46], [1.422, 2.964, 14.779], [6.975, 8.972, 21.458], [4.123, 10.721, 23.464], [2.976, 1.97, 23.038], [0.678, 2.166, 17.718], [5.562, 7.221, 21.942], [2.951, 5.937, 17.57], [2.977, 8.97, 23.042], [6.933, 10.725, 23.413], [6.087, 10.706, 19.791], [1.726, 5.473, 21.454], [5.777, 1.781, 17.757], [8.227, 8.971, 23.042], [9.376, 3.72, 23.464], [9.697, 1.971, 21.648], [8.236, 5.127, 17.727], [5.802, 3.716, 19.783], [4.124, 3.719, 23.467], [8.321, 3.731, 19.668], [3.282, 9.06, 17.757], [2.025, 2.04, 19.294], [6.933, 7.223, 23.415], [5.776, 8.986, 17.835], [5.717, 5.605, 17.801], [1.725, 8.971, 21.458], [0.313, 10.722, 21.938], [8.228, 1.971, 23.043], [3.132, 1.46, 17.431], [8.631, 9.316, 18.193], [9.267, 6.827, 16.126], [1.928, 9.742, 13.623], [0.615, 8.845, 17.774], [9.508, 4.106, 15.939], [9.146, 9.361, 13.152], [5.837, 6.793, 13.279], [4.505, 3.534, 17.962], [9.894, 2.732, 14.747], [5.943, 2.072, 15.037], [1.818, 5.4, 15.367], [7.045, 5.342, 15.436], [3.271, 2.501, 12.492]]}, "run_times": ["melt and quench of 2 cells with the learned potential PET-MAD, 64 runs (158 atoms): 1,966 to 4,964 s each on 4 vCPUs (AMD EPYC, Intel Xeon).", "r²SCAN relaxation, 126 runs (158 atoms): 101 to 1,729 s each on 16 vCPUs (AMD EPYC, Intel Xeon).", "HSE06 single point, 4 runs (158 atoms): 410 to 620 s each on 16 vCPUs (AMD EPYC)."]}